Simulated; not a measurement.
{"formula": "La2PtZn3", "space_group": "Pmm2", "property": "Bader charges", "method": {"name": "r²SCAN, with Bader's analysis of the density", "program": "our DFT code", "known_error": "In our tests on over 100 crystals, our DFT code's and VASP's mean charges of an element differed by 0.01 e in the median, and by about 0.3 e at most, in perchlorates, where our DFT code's match a calculation with all the electrons."}, "notes": ["Sites are numbered by element in the order of the structure's list, and are given only where an element's atoms differ by 0.05 e or more.", "A Bader charge is not an oxidation state: in a salt it's usually smaller, and in an alloy it also counts how the atoms share the space.", "Our own script averages the atoms' charges, and gives any maximum of the density on a bond between two like atoms of a non-metal or metalloid to those atoms.", "Electrons between the atoms, as in an electride, count as an atom's unless the density has a maximum there.", "The values leave out spin–orbit coupling."], "values": {"mean_charges_e": {"La": 1.47, "Pt": -1.5, "Zn": -0.48}, "charges_of_unlike_sites_e": {"La1": 1.43, "La2": 1.52, "Zn1": -0.46, "Zn2": -0.37, "Zn3": -0.61}, "mean_basin_volumes_Å3": {"La": 22.9, "Pt": 27.4, "Zn": 21.0}}, "structure": {"cell": {"a": 3.895, "b": 4.501, "c": 7.768}, "sites": [["La", "1a", 0, 0, 0], ["La", "1b", 0, 0.5, 0.4649], ["Pt", "1c", 0.5, 0, 0.3149], ["Zn", "1c", 0.5, 0, 0.6543], ["Zn", "1d", 0.5, 0.5, 0.1399], ["Zn", "1d", 0.5, 0.5, 0.8095]], "relaxed_in": "r²SCAN", "starting_structure": "a calculated one from the Alexandria database"}, "ground_state": {"method": "r²SCAN", "program": "our DFT code", "energy_above_hull_meV_per_atom": 17, "magnetic_order": "none"}, "run_times": {"this_property": ["Our DFT code, r²SCAN single point with Bader charges (6 atoms, 700 k-points): 53 s on 4 vCPUs (AMD EPYC)."]}}